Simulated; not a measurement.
{"series": "CpH* → (Cp)* + H* (CpH is cyclopentadiene, C5H6) (Cp is cyclopentadienyl, C5H5) on NiAl(110)", "what_changes": "the layer that covers the face", "about": "These values are gathered from the members' own records, and the series may have further members that aren't given here. A pair of members is compared in the methods that have both. The methods disagree on it if two put it in opposite orders, each by more than any stated margin, and it's otherwise too close to tell if one is within that margin. Signs are counted likewise. A percentage is null where the mean size is within the margin. Agreement between methods doesn't show that they're right.", "quantities": [{"quantity": "the top above the free molecule, in eV", "methods_and_checks": ["Plane-wave PAW DFT. rev-vdW-DF2 made the structures and vibrations, from starts that learned potentials proposed, and r²SCAN+rVV10, optB88-vdW and RPBE are single points on those structures. optB88-vdW is close kin to rev-vdW-DF2, so their agreement shows little. RPBE has no dispersion, so it binds large fragments too weakly, to the slab and to each other. A star marks what is adsorbed. Energies are electronic, with no zero-point energy unless they say so. PET-MAD ran with D3 dispersion. A covered cell keeps its whole layer, and no barrier to getting through that is counted. Against 15 barriers of small molecules on Ru, Rh, Ir and NiAl, derived from measurements (three are those of functionals that match molecular beams, one of them RPBE), the mean absolute error was 0.41 eV (46% of the mean size) in rev-vdW-DF2, 0.50 (55%) in r²SCAN+rVV10, 0.35 (39%) in optB88-vdW and 0.16 (18%) in RPBE. On average rev-vdW-DF2 put the 7 from the gas 0.56 eV (77%) too low, the 5 splittings on the surface 0.29 eV (31%) too low and the 3 recombinations 0.28 eV (22%) too high. In rev-vdW-DF2, 29 differences between them of over 0.2 eV (0.87 on average) were 58% off, and 86% had the right sign. So rev-vdW-DF2 missed our pass mark (0.2 eV and 25%, with differences under 50% off and 85% right in sign). RPBE met it. Trends between faces are barely tested. No measured case had a halogen, a precursor or a large ligand, or was on Mo or a silicide. That check is of clean faces. Among spectators only two values were checked, water's binding among O on Ru and CO's barrier to burning among O on Rh (with 0.44 of a layer, against the measured 0.5), and the mean absolute error was 0.18 eV (20% of the mean size) in rev-vdW-DF2, 0.33 (37%) in r²SCAN+rVV10, 0.18 (21%) in optB88-vdW and 0.27 (30%) in RPBE. These are too few for a pass."], "members": [{"member": "none", "rev-vdW-DF2": -0.01, "r²SCAN+rVV10": -0.08, "optB88-vdW": 0.01, "RPBE": 0.99}, {"member": "Al(CH3)*, 6 in the cell, or 6.4 a nm²", "note": "Its own record lists doubts. ", "rev-vdW-DF2": 2.1, "r²SCAN+rVV10": 2.02, "optB88-vdW": 2.2, "RPBE": 4.21}], "agreement": {"margin": 0.05, "all methods but RPBE": {"on_each_member's_sign": {"agree": 1, "disagree": 0, "too_close_to_tell": 1}, "on_each_pair's_order": {"agree": 1, "disagree": 0}}, "all methods": {"on_each_member's_sign": {"agree": 1, "disagree": 1}, "on_each_pair's_order": {"agree": 1, "disagree": 0}}, "r²SCAN+rVV10 against rev-vdW-DF2": {"on_each_member's_sign": {"agree": 1, "disagree": 0, "too_close_to_tell": 1}, "on_each_pair's_order": {"agree": 1, "disagree": 0}, "mean_difference": -0.075, "mean_absolute_difference_as_percent_of_the_mean_size": 7.1, "mean_absolute_difference_in_changes_between_members_as_percent_of_their_mean_size": 0.5}, "optB88-vdW against rev-vdW-DF2": {"on_each_member's_sign": {"agree": 1, "disagree": 0, "too_close_to_tell": 1}, "on_each_pair's_order": {"agree": 1, "disagree": 0}, "mean_difference": 0.06, "mean_absolute_difference_as_percent_of_the_mean_size": 5.7, "mean_absolute_difference_in_changes_between_members_as_percent_of_their_mean_size": 3.8}, "RPBE against rev-vdW-DF2": {"on_each_member's_sign": {"agree": 1, "disagree": 0, "too_close_to_tell": 1}, "on_each_pair's_order": {"agree": 1, "disagree": 0}, "mean_difference": 1.55, "mean_absolute_difference_as_percent_of_the_mean_size": 147.4, "mean_absolute_difference_in_changes_between_members_as_percent_of_their_mean_size": 52.6}}}]}